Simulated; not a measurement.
{"formula": "Pd7Zn", "space_group": "I4/mmm", "property": "optical response and colour of a metal", "method": {"name": "r²SCAN", "program": "dft", "known_error": "In our tests on 21 metals, its reflectance near 633 nm missed the measured one by 4 percentage points in the median, but by 19 to 28 in copper, TiN and AuAl₂, and in an earlier test by 38 in VN."}, "notes": ["The spectrum is that of independent particles, without local fields or spin–orbit coupling. The free electrons' damping isn't calculated, but taken as 0.1 eV. The transitions between bands are smeared by 0.1 eV, and their lifetimes, which would smooth peaks and dips, are left out.", "A reflectance is a flat surface's at normal incidence, and the colour is that of its mirror reflection in daylight. They and ε are means over polarisations. The film is free-standing and has that mean ε, and the sunlight is AM1.5G. The sphere is far smaller than the wavelength, and a value for a range is a mean over photon energy.", "The lowest plasmon is taken as the first energy at which ε₁ rises through zero with an ε₂ under 2, or under 5 if that zero is sharp."], "values": {"unscreened_plasma_energy_of_free_electrons_eV": 5.34, "least_unscreened_plasma_energy_over_polarisations_eV": 4.42, "polarisation_of_plasmon_and_onset": "across c", "lowest_plasmon_eV": null, "interband_onset_eV": null, "reflectance_percent": {"450 nm": 63, "550 nm": 66, "633 nm": 69, "650 nm": 70}, "permittivity_at_633_nm": {"ε1": -14, "ε2": 19}, "interband_ε2": {"0.5 eV": 113, "0.75 eV": 63, "1 eV": 41, "1.25 eV": 31, "1.5 eV": 26, "2 eV": 18, "3 eV": 10, "5 eV": 5.1}, "plasmonic_quality_−ε1/ε2_at_633_nm": 0.71, "colour_CIELAB": {"L*": 85, "a*": 1, "b*": 3, "C*": 3}, "sunlight_absorbed_by_an_opaque_piece_percent": 27, "daylight_through_a_10_nm_film_percent": 23, "width_of_hyperbolic_range_eV": 0.0, "absorption_of_a_small_sphere_in_water_um2_per_um3": {"400 to 700 nm": 16, "700 to 1350 nm": 3.4}, "mean_interband_ε2_from_800_to_2500_nm": 49}, "structure": {"cell": {"a": 3.885, "c": 15.577}, "sites": [["Pd", "2a", 0, 0, 0], ["Pd", "4e", 0, 0, 0.2492], ["Pd", "8g", 0, 0.5, 0.1219], ["Zn", "2b", 0, 0, 0.5]], "relaxed_in": "r²SCAN", "starting_structure": "a calculated one from the Alexandria database"}, "ground_state": {"method": "r²SCAN", "program": "dft", "energy_above_hull_meV_per_atom": 6, "magnetic_order": "none"}, "notes_on_the_results": {"notes": ["The free electrons' plasma energy is 5.34 eV (5.7 across c and 4.4 along c). The plasmon is given for light polarised across c, where the crystal conducts best. That polarisation's ε₁ first rises through zero at 7.53 eV, but with an ε₂ of 2.1 that is too damped to count as a plasmon. With such a loss a zero counts only if its width is under a fifth of its energy, and this one's width is 3.40 eV. That polarisation has no plasmon up to 24 eV.", "For light polarised across c, the ε₂ of the transitions between bands is already over 1 at 0.3 eV, the lowest energy that is looked at, so no onset is given.", "The absorption of a small sphere of it in water has no strong, clear peak between 0.5 and 5 eV, but rises to 102 μm² per μm³ by 5 eV. The sphere's plasmon needs ε₁ near −3.5 and a small ε₂."]}, "run_times": {"this_property": ["r²SCAN single point with independent-particle optics (8 atoms, 512 k-points, 142 bands, k·p interpolation between the k-points): 99 s on 4 vCPUs (AMD EPYC)."]}}